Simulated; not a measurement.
{"formula": "Ca(H2PO2)2", "space_group": "C2/c", "property": "orbital make-up of the electronic states", "method": {"name": "r²SCAN+rVV10, with Löwdin's projections of the states", "program": "our DFT code", "known_error": "In our tests on 61 crystals, our DFT code and VASP agreed within 0.05 eV on a centre and 1 point on a share nine times in ten, but another choice of orbitals often changes a share by 10 to 60% of itself, and typically moves a centre by 0.1 eV, or by 0.3 for an early metal's d and 0.7 for a metal's p."}, "notes": ["Our DFT code projects the states on free atoms' orbitals, made orthogonal by Löwdin's method, and our own script averages over energy, so counts and shares are approximate.", "A shell's centre is the mean energy of the middle 80% of its filled states, over all its element's atoms, and its marks are the means around their 10% and 90% points. Its count includes its share of the bonds, so a formally empty shell has one too.", "What a shell has below the lowest energy that is counted, as in the 2s bands of N, O and F, is left out, so its count can be short.", "Energies are from the valence-band top, and states are counted down to −12 eV. A shell may have gaps between its marks, so its centre is a mean and needn't be a level. Weight in a distant band can pull a mark far out, and the centre too.", "The shares of the highest filled and the lowest empty state are means over any states that are degenerate with them. Those within 0.3 eV can differ, since a flatter band nearby can outweigh that state.", "The empty d shell of Ca is projected on for the shares, and not for the counts.", "The d shell of Ca is wide enough to take in part of the neighbours' states, so its weight in the filled states can be too high.", "The remaining notes are on the crystal's structure and ground state.", "The gap in r²SCAN+rVV10 is typically 20 to 30% too narrow, by our tests."], "caution": "Some of these results are doubtful; see the notes after them.", "structure": {"cell": {"a": 14.968, "b": 5.665, "c": 6.483, "beta": 102.4}, "sites": [["Ca", "4e", 0, 0.1712, 0.25], ["H", "8f", 0.1735, 0.2211, 0.9357], ["H", "8f", 0.2239, 0.3104, 0.6473], ["P", "8f", 0.1439, 0.3113, 0.7296], ["O", "8f", 0.0768, 0.1326, 0.6075], ["O", "8f", 0.1114, 0.439, 0.2406]], "relaxed_in": "r²SCAN+rVV10", "starting_structure": "a calculated one from the Materials Project"}, "values": {"filled_shells": {"H 1s": {"electrons_per_atom": 1.1, "centre_eV": -3.84, "lower_mark_eV": -8.6, "upper_mark_eV": -0.3}, "P 3p": {"electrons_per_atom": 1.9, "centre_eV": -4.76, "lower_mark_eV": -7.4, "upper_mark_eV": -3.3}, "O 2p": {"electrons_per_atom": 5.1, "centre_eV": -2.2, "lower_mark_eV": -4.9, "upper_mark_eV": -0.5}}, "shares_within_0.3_eV_of_the_valence_band_top_percent": {"O 2p": 65, "H 1s": 28, "P 3p": 2, "Ca 3d": 1, "the rest": 4}, "shares_within_0.3_eV_of_the_conduction_band_bottom_percent": {"P 3p": 37, "O 2p": 10, "H 1s": 7, "Ca 3d": 4, "the rest": 41}, "shares_of_the_highest_filled_state_percent": {"O 2p": 60, "H 1s": 32, "P 3p": 3, "Ca 3d": 1, "the rest": 5}, "shares_of_the_lowest_empty_state_percent": {"P 3p": 46, "O 2p": 10, "Ca 3d": 5, "H 1s": 2, "the rest": 36}}, "ground_state": {"method": "r²SCAN+rVV10", "program": "our DFT code", "energy_above_hull_meV_per_atom": 52, "magnetic_order": "none"}, "notes_on_the_results": {"notes": ["The rest of the states lies in shells that aren't named, such as most elements' outer s, or in no orbital, as between the atoms. At the conduction-band bottom it is so large that the named shells are a poor description. Most metals' empty p shells aren't projected on, so their neighbours' counts and shares take in part of that weight."]}, "run_times": {"this_property": ["Our DFT code, r²SCAN+rVV10 single point with density of states, 2 runs (22 atoms, 100 k-points, 1,089-point k-mesh for the density of states): 33 to 38 s each on 16 vCPUs (AMD EPYC).", "Of these, the runs added for the analysis of the shells (methods run: r²SCAN+rVV10) used 10 vCPU-minutes.", "Of these, the runs added for the analysis of the band edges (methods run: r²SCAN+rVV10) used 8.8 vCPU-minutes.", "A calculation may also rest on runs that weren't added for it."]}}